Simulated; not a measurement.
{"formula": "CoPdO2", "space_group": "R-3m", "property": "the thermal expansion, the Grüneisen parameter, and the volume and bulk modulus when warm", "method": {"name": "quasi-harmonic phonons, starting from the crystal as relaxed in r²SCAN+U (U = 2.3 eV on Co)", "program": "The DFT code; the learned potential PET-OMAD; the learned potential PET-MAD; the learned potential PET-OMat", "settings": {"functional": "r2SCAN+U", "axes": false}, "run_in": "r²SCAN+U", "by_quantity": ["bulk modulus: r²SCAN+U, Reuss's bound at 300 K", "Grüneisen parameter: r²SCAN+U, quasi-harmonic to first order, at 300 K", "heat capacity: r²SCAN+U, quasi-harmonic to first order, at constant pressure, with the electrons' part, if any, at 300 K", "linear thermal expansion: r²SCAN+U, quasi-harmonic to first order, at 300 K; a mean over directions", "mean linear thermal expansion: r²SCAN+U, quasi-harmonic to first order; a mean over directions"], "in_general": "Phonons at a few wavevectors are calculated with the crystal pulled and pushed, after relaxing it in the chosen functional. Grüneisen's relation gives the expansion, at the volume of 0 K. Further anharmonicity and magnetic disorder are left out. For 50 simple crystals at 300 K, PBEsol and r²SCAN were typically 5–10% off measurement, and one time in ten a quarter off (Adachi, 2009; Corruccini and Gniewek, 1961; others). The DFT code gives the forces and stresses. Our own scripts take the compliance and the phonons by finite differences, and sum over the modes. Learned potentials, on structures that they relaxed, usually guide the choice of wavevectors and swelling.", "caveats": ["Learned potentials only chose its wavevectors and screened its stability.", "This first-order formula was chosen here over the full quasi-harmonic one because it matched measured expansions better, and this crystal may have been among those compared."]}, "values": {"mean_linear_thermal_expansion_at_300_K_by_r²SCAN+U_in_10⁻⁶/K": 5.9, "mean_linear_thermal_expansion_from_300_to_1000_K_by_r²SCAN+U_in_10⁻⁶/K": 7.5, "mean_Grüneisen_parameter_at_300_K_by_r²SCAN+U": 1.34, "thermal_pressure_coefficient_at_300_K_by_r²SCAN+U_in_MPa/K": 3.78, "Reuss_bulk_modulus_at_300_K_by_r²SCAN+U_in_GPa": "210.9 (and 219.6 at 0 K without vibrations)", "heat_capacity_at_constant_pressure_at_300_K_by_r²SCAN+U_in_J/(K·mol_of_atoms)": 17.7, "volume_at_300_K_with_vibrations_by_r²SCAN+U_in_Å³_per_atom": "10.36 (and 10.26 without them)", "mean_linear_thermal_expansion_at_300_K_in_the_full_quasi-harmonic_approximation_by_r²SCAN+U_in_10⁻⁶/K": 6.1, "share_of_the_positive_part_of_the_expansion_at_300_K_that_modes_with_a_negative_Grüneisen_parameter_cancel_by_r²SCAN+U_in_%": 0}, "structure": {"cell": {"a": 2.829, "c": 17.764}, "sites": [["Co", "3a", 0, 0, 0], ["Pd", "3b", 0, 0, 0.5], ["O", "6c", 0, 0, 0.3877]], "relaxed_in": "r²SCAN+U (U = 2.3 eV on Co)", "starting_structure": "a calculated one from the Materials Project"}, "notes_on_the_results": {"notes": ["Thermal expansion, quasi-harmonic to first order, in the DFT code with r²SCAN+U. The phonons are frozen waves at 2 special wavevectors, in supercells of up to 16 atoms, with the crystal pulled and pushed by up to 0.8%. The wavevectors were chosen by the learned potentials PET-OMAD and PET-MAD, which give 6.1 and 5.1 × 10⁻⁶/K for the mean coefficient, on structures that the potentials relaxed and DFT didn't. In our tests such a set typically missed a denser one's mean coefficient by 1%, and one time in ten by 4%.", "At 300 K the mean linear coefficient is 5.9 × 10⁻⁶/K. The mean coefficient is 2.3 at 100 K, 4.4 at 200 K, 6.8 at 400 K, 7.3 at 500 K, 7.8 at 700 K, 8.1 at 1000 K and 8.3 at 1300 K, and averages 7.5 from 300 to 1000 K. The modes and the stiffness are kept as at 0 K, so a real crystal's coefficient usually rises further when hot.", "At 300 K the coefficient is the mean Grüneisen parameter, 1.34, times the heat capacity, 2.82 J/(K cm³), over three times the bulk modulus, 213.3 GPa by Reuss's bound, all at the volume that zero-point motion gives at 0 K. The first two multiply to the thermal pressure coefficient, by which the pressure rises at fixed volume: 3.78 MPa/K. The full quasi-harmonic approximation, which lets the crystal soften as it swells and here, as a simplification, takes each frequency as a straight line in the strain, gives 6.1 × 10⁻⁶/K, which is no surer.", "The lower half of the modes, at 228 cm⁻¹ on average and with 49% of their kinetic energy on Pd, have a Grüneisen parameter of 1.33, and add 3.7 × 10⁻⁶/K to the mean coefficient. For the upper half (617 cm⁻¹, 89% on O) those are 1.35 and 2.1. In our test, a finer set of wavevectors typically moved such a parameter by under 0.1, but by up to 0.4, and a frequency by up to 6%. No mode at these wavevectors has a negative Grüneisen parameter.", "Zero-point motion changes the static crystal's volume by +0.74%, and warming to 300 K by a further +0.29%, which makes 10.36 Å³ per atom. That takes the bulk modulus from the static crystal's 219.6 GPa to 210.9. The heat capacity at 300 K is 17.6 J/(K·mol of atoms) at constant volume, and 17.7 at constant pressure. Of each, 0.1 is the electrons'.", "The calculated modes' frequencies follow, in cm⁻¹ at the volume of 0 K, with each one's Grüneisen parameter under an even pressure in brackets. At q = (0, 1/4, 1/2), which stands for 50.0% of the zone: 101 (1.18), 121 (1.16), 158 (1.94), 214 (0.59), 283 (1.03), 316 (1.22), 543 (1.11), 549 (1.41), 620 (1.43), 650 (1.25), 685 (1.34), 706 (1.29). At q = (1/4, 1/4, 0), which stands for 50.0% of the zone: 133 (2.42), 177 (2.62), 188 (1.05), 309 (0.62), 325 (0.83), 406 (0.99), 521 (1.56), 574 (1.29), 598 (1.47), 624 (1.15), 654 (1.50), 685 (1.37). Here q is in the reciprocal axes of the conventional cell.", "In DFT the crystal is stable at the wavevectors that were calculated, near the volume that zero-point motion gives it, and hasn't been tested elsewhere. The electrons are smeared by 0.25 eV, which can hide an instability that comes from states near the Fermi level. The crystal is stable throughout the zone in the learned potentials PET-OMAD, PET-MAD and PET-OMat, on structures that the potentials relaxed and DFT didn't. Left out are defects, melting and other changes of phase, and any anharmonicity beyond the modes' shift with strain."], "on_the_method": {"caveats": ["The wavevectors were chosen by the learned potentials PET-OMAD and PET-MAD, which give 6.1 and 5.1 × 10⁻⁶/K for the mean coefficient, on structures that the potentials relaxed and DFT didn't. In our tests such a set typically missed a denser one's mean coefficient by 1%, and one time in ten by 4%.", "For the upper half (617 cm⁻¹, 89% on O) those are 1.35 and 2.1. In our test, a finer set of wavevectors typically moved such a parameter by under 0.1, but by up to 0.4, and a frequency by up to 6%."]}}, "run_times": {"this_calculation": ["The learned potential PET-OMAD, relaxation, and quasi-harmonic phonons in supercells (4-atom unit cell): 33 s on 4 vCPUs (AMD EPYC).", "The learned potential PET-MAD, relaxation, and quasi-harmonic phonons in supercells (4-atom unit cell): 35 s on 4 vCPUs (AMD EPYC).", "The learned potential PET-OMat, relaxation, and quasi-harmonic phonons in supercells (4-atom unit cell): 34 s on 4 vCPUs (AMD EPYC).", "r²SCAN+U single point, 10 runs (4 atoms, 3,200 k-points): 12 to 31 s each on 4 vCPUs (AMD EPYC), summing to 4.0 min.", "r²SCAN+U single point, 16 runs (16 atoms): from 11 s (160 k-points) to 25 s (180 k-points) on 16 vCPUs, summing to 4.2 min.", "Together these used 91 vCPU-minutes."]}}